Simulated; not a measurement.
{"formula": "Y3CoAg", "space_group": "P-1", "property": "altermagnetism and spin splitting", "method": {"name": "r²SCAN", "program": "dft", "known_error": "Its classing of a given order agreed with a second analysis for all 137 antiferromagnets in our tests, so it is as sure as the calculated order and structure."}, "notes": ["These values belong to the calculated collinear order, which may well not be the real one, and another order would have others.", "The remaining notes are on the crystal's structure and ground state.", "r²SCAN puts the magnetic metals Cr, Fe and Co too low in energy beside many of their compounds, so one that has been made can seem unstable, most of all where that element is among its competing phases.", "r²SCAN can give a metal moments that are too large, or that the real one lacks, and can choose the wrong order."], "caution": "The crystal's structure or ground state is in some doubt; see the notes after the results.", "values": {"is_altermagnet": false, "largest_spin_moment_within_a_sphere_μB": 1.22}, "structure": {"cell": {"a": 5.649, "b": 6.306, "c": 8, "alpha": 73.28, "beta": 82.89, "gamma": 65.66}, "sites": [["Y", "2i", 0.0316, 0.1671, 0.1334], ["Y", "2i", 0.3761, 0.4698, 0.2237], ["Y", "2i", 0.3162, 0.1993, 0.6737], ["Co", "2i", 0.459, 0.8474, 0.9856], ["Ag", "2i", 0.1754, 0.7648, 0.5029]], "relaxed_in": "r²SCAN", "starting_structure": "a calculated one from the Alexandria database"}, "ground_state": {"method": "r²SCAN", "program": "dft", "energy_above_hull_meV_per_atom": 64, "magnetic_order": "antiferromagnetic"}, "notes_on_the_results": {"notes": ["In the calculated order, spins are parallel out to 4.15 Å, and opposed in all of the Co–Co pairs at 4.73 Å and in all at 5.65 Å. The real crystal's pattern can be another.", "It isn't an altermagnet, since a translation takes one spin's atoms to the other's, which makes the two spins' bands the same at every k-point. None of the orders that were searched is one.", "The remaining notes are on the crystal's structure and ground state.", "The crystal's relaxation moved far from the starting structure."]}}